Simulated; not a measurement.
{"subject": "Diffusion of one Pb adatom on Si(100)-(2×1), with one Cl on each dimer atom", "series": ["Adatoms on Si(100)-(2×1), with one Cl on each dimer atom, in which the adatom changes"], "substrate": "The cell has Cl₈H₁₆Si₅₆ and one adatom, in 10.87 × 10.87 Å at 90°, and is 26.4 Å high. The slab was cut from the bulk crystal, with 7 atomic layers and an H-capped back. The lowest 2 layers and their H are held. Its lattice constants are r²SCAN+rVV10's. The clean slab was relaxed in each semilocal method, also from one random shake, which found nothing lower by over 0.02 eV.", "method": {"r²SCAN+rVV10": "Plane-wave PAW in the DFT code, with a cutoff of 510 eV (the middle of a smooth one), 2 × 2 k-points shifted off Γ, Gaussian smearing of 0.01 eV extrapolated to zero, and a dipole correction. Spin is collinear, with a free moment. Each site and saddle is converged to 0.03 eV/Å on DFT's own forces, and each saddle's DFT curvature along its path is negative or nearly zero, unless a doubt says otherwise. Forces had an SCF tolerance of 1e-6 eV an atom, which is looser than the default. Each energy had the default, and the program's search for lower electronic states.", "rev-vdW-DF2": "Converged in the same way in the same cell, with a cutoff of 510 eV. r²SCAN+rVV10's points didn't give its barriers, so it had a search of its own, from those paths.", "PBEsol": "Converged in the same way in the same cell, with a cutoff of 510 eV. r²SCAN+rVV10's points didn't give its barriers, so it had a search of its own, from those paths.", "HSE06+D3(BJ)": "Single points on r²SCAN+rVV10's structures, at 510 eV, with the search for lower electronic states. D3 has its published weights, under which its coefficients can jump along a path, so the barriers are HSE06's without it. Only each route's highest saddle was repeated.", "search": "The learned potential PET-MAD-S v1.6.0, corrected to this case's 43 r²SCAN+rVV10 points, proposed the structures. From 14 unlike places it found 2 sites and traced 3 paths between sites. Exchange with the surface's atoms isn't covered. Every energy here is DFT's, but which sites a saddle joins, and the stability of each point in other directions, rest on that corrected potential. Two uncorrected potentials also relaxed starts on and between the surface's caps, and gave no new low site. One more round let routes stop at minima beneath the surface that lie above the lowest site, and gave no clearly lower route on the corrected potential.", "left_out": "The energies have no zero-point or thermal part, and no spin–orbit coupling. The cell is neutral, and the surface has no defects but those named."}, "known_errors": ["Against 87 measured barriers on flat faces, mostly of metals, r²SCAN+rVV10's median error is 26% (0.08 eV), more often too high than too low, which misses our mark of 20%. Between cases that share an adatom or a substrate and differ by over 0.1 eV, it has the right order in 169 of 186 pairs, with a mean error of 47% of the mean difference. The measurements have errors too, and those of different laboratories sometimes differ severalfold. Only 9 of them aren't on metals (Ge(001), Si(001), TiO2(110), graphene), and there the median error is 31% (0.09 eV), or 26% in PBEsol.", "Against 26 measured adsorption energies of metal atoms, nearly all on metals, r²SCAN+rVV10's median error is 26% (0.53 eV; always guessing the measured median gives 15%), and it binds too strongly in 21. That misses our mark of 10%.", "A harder search from other starts, begun on another potential, was made for 19 random cases of this sort (4 slower ones, on the less symmetric faces above all, had not ended, and may do worse). It changed 1 of 18 barriers by over 0.03 eV (+0.12 eV), and 3 more had a value in only one of the searches. Rearranged structures are only met by chance, and it met one over 0.1 eV below the usual search's lowest in 4 of those cases. In one its lowest site was 0.1 eV (3%) lower.", "Thicker or wider slabs of this sort weren't tried with an adatom."], "meanings": "An adsorption energy is from the clean slab and the free atom, and is negative where the atom binds. A barrier for hopping is the highest saddle on the lowest route that was found from the adatom's lowest site to a copy of it, less that site's energy. A structure counts as rearranged, and not as a site, if an atom of the slab has left its place, or if the adatom lies over 2 Å below where it would touch the slab from above (by covalent radii). The capping Cl isn't counted in that height, so a site may lie between the caps or under them. At a site no such Cl has come off the slab.", "doubts": ["Some of these results are doubtful; see the notes after them."], "energies_eV": {"barrier for hopping, in the easiest direction": {"r²SCAN+rVV10": 0.87, "rev-vdW-DF2": 0.853, "PBEsol": 1.006, "HSE06": 0.703}, "adsorption energy": {"r²SCAN+rVV10": -1.516, "rev-vdW-DF2": -1.633, "PBEsol": -1.946, "HSE06+D3(BJ)": -1.655}, "adsorption energy in the rearranged structure": {"r²SCAN+rVV10": -2.258}}, "agreement_between_methods": ["The barrier for hopping spans 0.303 eV among these 4 methods, or 35% of their mean size.", "The adsorption energy spans 0.430 eV among these 4 methods, or 25% of their mean size.", "The separate search in rev-vdW-DF2 found the directions unlike, with a barrier of 0.880 eV in any but the easiest.", "They agree on the sign of each energy that more than one of them gives."], "rates_per_second": {"about": "At 25, 100, 250 and 400 °C, for crossing one copy of that saddle from the site that its barrier counts from, by transition-state theory with no tunnelling or recrossing. Every method takes r²SCAN+rVV10's prefactors, which treat the adatom alone, on a held slab, as a quantum harmonic oscillator. The prefactors haven't been checked against measurements, and an error of 0.1 eV in a barrier changes a rate 49-fold at 25 °C and 5.6-fold at 400 °C.", "hopping, in the easiest direction": {"prefactor": "9.8e11, 9.8e11, 9.8e11, 9.8e11 (from vibrations of 1.1, 2.0 and 2.0 THz at the site, and 2.0 and 2.1 THz across the saddle)", "r²SCAN+rVV10": "1.9e-3, 1.7e0, 4.1e3, 3.0e5", "rev-vdW-DF2": "3.8e-3, 3.0e0, 6.0e3, 4.0e5", "PBEsol": "9.7e-6, 2.5e-2, 2.0e2, 2.9e4", "HSE06": "1.3e0, 3.1e2, 1.7e5, 5.4e6", "fastest_over_slowest": "1.3e5, 1.2e4, 8.3e2, 1.9e2"}}, "routes_in_r²SCAN+rVV10": {"barrier for hopping, in the easiest direction": "Routes of this height span the whole plane. On the corrected potential one of them has 2 moves, of 3.9 and 3.9 Å, and advances by (-5.4, 5.4) Å."}, "sites_and_saddles_in_r²SCAN+rVV10": {"lowest site": {"nearest_neighbours_A": "4 Cl at 2.92", "height_over_the_clean_slab's_outermost_atom_A": -0.03, "most_displaced_atom_of_the_slab": "Cl, by 0.20 Å", "adatom's_Bader_charge_e": 0.81, "adatom's_Hirshfeld_moment_muB": 0.64, "cell's_moment_muB": 1.0, "atoms_around_the_adatom_A": "Pb 0.00 0.00 0.00; Cl 2.92 -0.01 0.04; Cl 0.01 -2.92 0.04; Cl -0.01 2.92 0.04; Cl -2.92 0.01 0.04; Si -1.40 1.40 -3.08; Si 1.40 -1.40 -3.08; Si -0.53 3.29 -2.00; Si 3.29 -0.53 -2.00; Si -3.29 0.53 -2.00; Si 0.53 -3.29 -2.00"}, "saddle of the hop": {"energy_over_the_lowest_site_eV": 0.87, "nearest_neighbours_A": "2 Cl at 2.76", "height_over_the_clean_slab's_outermost_atom_A": 1.55, "most_displaced_atom_of_the_slab": "Cl, by 0.26 Å", "adatom's_Bader_charge_e": 0.7, "adatom's_Hirshfeld_moment_muB": 0.88, "cell's_moment_muB": 1.0, "adatom's_rough_share_of_the_motion_along_the_path": 0.85, "atoms_around_the_adatom_A": "Pb 0.00 0.00 0.00; Cl 1.12 1.92 -1.63; Cl -1.93 -1.12 -1.63; Cl 0.94 -3.65 -1.57; Cl 3.65 -0.94 -1.57; Si 0.41 2.34 -3.65; Si -2.35 -0.41 -3.65"}, "other site 1": {"energy_over_the_lowest_site_eV": 0.067, "nearest_neighbours_A": "4 Cl at 2.94, 2 Si at 3.41, 2 Si at 3.42", "height_over_the_clean_slab's_outermost_atom_A": 0.56, "most_displaced_atom_of_the_slab": "Cl, by 0.18 Å", "adatom's_Bader_charge_e": 0.69, "adatom's_Hirshfeld_moment_muB": 0.0, "highest_filled_and_lowest_empty_level_at_the_sampled_k_points_from_the_vacuum_eV": {"r²SCAN+rVV10": [-4.32, -3.91]}, "atoms_around_the_adatom_A": "Pb 0.00 0.00 0.00; Cl -0.05 -2.88 -0.59; Cl -2.88 -0.05 -0.59; Cl 0.06 2.88 -0.59; Cl 2.88 0.06 -0.59; Si -0.52 -2.20 -2.55; Si -2.20 -0.52 -2.55; Si 2.21 0.53 -2.55; Si 0.53 2.21 -2.55; Si -1.30 1.30 -3.69; Si 1.30 -1.30 -3.69"}, "rearranged structure": {"energy_over_the_lowest_site_eV": -0.742, "nearest_neighbours_A": "1 Cl at 2.49, 1 Si at 2.84", "height_over_the_clean_slab's_outermost_atom_A": 0.93, "most_displaced_atom_of_the_slab": "Cl, by 2.22 Å, with its neighbours 1 Pb at 2.49 Å", "adatom's_Bader_charge_e": 0.99, "adatom's_Hirshfeld_moment_muB": 0.0, "highest_filled_and_lowest_empty_level_at_the_sampled_k_points_from_the_vacuum_eV": {"r²SCAN+rVV10": [-6.1, -4.57]}, "atoms_around_the_adatom_A": "Pb 0.00 0.00 0.00; Cl -0.14 2.30 0.95; Si 0.45 0.64 -2.73; Cl -2.68 -1.44 -0.98; Cl 2.74 -1.54 -0.96; Si 2.17 -1.03 -2.93"}}, "in_the_other_searches": {"rev-vdW-DF2": {"lowest site": {"nearest_neighbours_A": "4 Cl at 2.95, 4 Si at 3.44", "size_of_the_adatom's_moment_muB": 0.0}, "saddle of the easiest hop": {"nearest_neighbours_A": "2 Cl at 2.77", "size_of_the_adatom's_moment_muB": 0.89}}, "PBEsol": {"lowest site": {"nearest_neighbours_A": "4 Cl at 2.90, 4 Si at 3.38", "size_of_the_adatom's_moment_muB": 0.0}, "saddle of the easiest hop": {"nearest_neighbours_A": "2 Cl at 2.71", "size_of_the_adatom's_moment_muB": 0.88}}}, "clean_surface": {"band_edges_on_a_Γ_centred_2x2_mesh_from_the_vacuum_eV": {"r²SCAN+rVV10": [-6.15, -4.9], "HSE06+D3(BJ)": [-6.49, -4.8]}, "the_same_at_the_k_points_of_the_adatom's_runs,_which_can_miss_the_edges": {"r²SCAN+rVV10": [-6.22, -4.71], "HSE06+D3(BJ)": [-6.55, -4.6]}}, "free_atom": {"moment_muB": {"r²SCAN+rVV10": 2.0, "rev-vdW-DF2": 2.0, "PBEsol": 2.0, "HSE06+D3(BJ)": 2.0}, "has_fractional_occupations_in": ["rev-vdW-DF2", "PBEsol"]}, "notes_on_the_results": {"doubts": ["The search met a structure in which the atom has gone beneath the surface, or displaced or reacted with its atoms, and which is 0.74 eV lower in r²SCAN+rVV10, 0.76 eV lower in rev-vdW-DF2 and 0.52 eV lower in PBEsol. So any barriers are those of a metastable adatom, and the barrier to that structure, which wasn't calculated, may be lower.", "In r²SCAN+rVV10 the lowest site and saddle of the hop have partly filled or nearly touching levels, so the energy and moment there may depend on the cell and the k-mesh, and no polaron was sought.", "In HSE06+D3(BJ) the lowest site and saddle of the hop have partly filled or nearly touching levels, so the energy and moment there may depend on the cell and the k-mesh, and no polaron was sought."]}, "run_times": ["r²SCAN+rVV10 relaxation of a clean slab (80 atoms): 61 s on 16 vCPUs (AMD EPYC).", "search for sites and paths on the learned potential PET-MAD-S v1.6.0 (81 atoms): 488 s on 8 vCPUs (AMD EPYC).", "r²SCAN+rVV10 single points that steer the search in the DFT code, 13 runs (81 atoms): 12 to 24 s each on one H100.", "search for sites and paths on the learned potential PET-MAD-S v1.6.0, corrected to the DFT points so far, 11 runs (81 atoms): 124 to 357 s each on 8 vCPUs (AMD EPYC, Intel Xeon).", "r²SCAN+rVV10 points that settle a minimum, and its search for lower states, in the DFT code, 3 runs (81 atoms): 31 to 38 s each on one H100.", "r²SCAN+rVV10 points that settle a saddle, and its search for lower states, in the DFT code, 2 runs (81 atoms): 36 to 82 s each on one H100.", "search for sites between the caps, on the learned potential PET-MAD-S v1.6.0 (81 atoms): 93 s on 16 vCPUs (Intel Xeon).", "search for sites between the caps, on the learned potential PET-OMat-S v1.0.0 (81 atoms): 46 s on 16 vCPUs (AMD EPYC).", "r²SCAN+rVV10 single point of a clean slab, with the search for lower states, in the DFT code (80 atoms): 48 s on 16 vCPUs (AMD EPYC).", "r²SCAN+rVV10 states of a free atom in the DFT code (1 atoms): 174 s on 8 vCPUs (AMD EPYC).", "r²SCAN+rVV10 single point of a clean slab, for its band edges, in the DFT code (80 atoms): 9 s on one H200.", "r²SCAN+rVV10 single points for the adatom's vibrations in the DFT code, 2 runs (81 atoms): 22 to 32 s each on one H100.", "rev-vdW-DF2 relaxation of a clean slab, 2 runs (80 atoms): 29 to 65 s each on 16 vCPUs (AMD EPYC).", "rev-vdW-DF2 single point of a clean slab, with the search for lower states, in the DFT code (80 atoms): 61 s on 16 vCPUs (AMD EPYC).", "rev-vdW-DF2 states of a free atom in the DFT code (1 atoms): 73 s on 8 vCPUs (AMD EPYC).", "rev-vdW-DF2 points that settle a minimum, and its search for lower states, in the DFT code, 3 runs (81 atoms): 24 to 32 s each on one H100.", "rev-vdW-DF2 points that settle a saddle, and its search for lower states, in the DFT code, 2 runs (81 atoms): 34 to 58 s each on one H100.", "rev-vdW-DF2 single points that steer the search in the DFT code, 7 runs (81 atoms): 17 to 36 s each on one H100.", "PBEsol relaxation of a clean slab, 2 runs (80 atoms): 17 to 48 s each on 16 vCPUs (AMD EPYC).", "PBEsol single point of a clean slab, with the search for lower states, in the DFT code (80 atoms): 51 s on 16 vCPUs (AMD EPYC).", "PBEsol states of a free atom in the DFT code (1 atoms): 90 s on 8 vCPUs (AMD EPYC).", "PBEsol points that settle a minimum, and its search for lower states, in the DFT code, 3 runs (81 atoms): 25 to 41 s each on one H100.", "PBEsol points that settle a saddle, and its search for lower states, in the DFT code, 2 runs (81 atoms): 41 to 59 s each on one H100.", "PBEsol single points that steer the search in the DFT code, 6 runs (81 atoms): 14 to 20 s each on one H100.", "HSE06+D3(BJ) single point of a clean slab, with the search for lower states, in the DFT code (80 atoms): 27 s on one H200.", "HSE06+D3(BJ) states of a free atom in the DFT code (1 atoms): 177 s on 8 vCPUs (AMD EPYC).", "HSE06+D3(BJ) single point of a clean slab, for its band edges, in the DFT code (80 atoms): 8 s on one H200.", "HSE06+D3(BJ) single points, with the search for lower states, in the DFT code (81 atoms): 52 s on one H100."]}